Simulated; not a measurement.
{"series": "A surface atom takes a neighbour's end group (the atom's end groups: F₃; the atom's bonds to the solid: 1; the earlier steps: 2 × HF; the group that moves: F)", "what_changes": "the surface and its site", "about": "These values are gathered from the members' own records, and the series may have further members that aren't given here. A pair of members is compared in the methods that have both. The methods disagree on it if two put it in opposite orders, each by more than any stated margin, and it's otherwise too close to tell if one is within that margin. Signs are counted likewise. A percentage is null where the mean size is within the margin. Agreement between methods doesn't show that they're right.", "quantities": [{"quantity": "the largest rise on the whole way from the reactants to the products, any desorption included, in eV", "methods_and_checks": ["Plane-wave PAW DFT on slabs in the DFT code, with no zero-point terms. A learned potential proposed the structures, r²SCAN+rVV10 converged them, and any other method is a single point on those. Against seven measured activation energies of eliminations from silanes, halodisilanes and germanes in the gas, r²SCAN+rVV10 with zero-point terms was off by 0.18 eV on average (8%), and missed our mark on the changes between like reactions (0.28 eV off, or about 100% of their mean size). On those molecules ωB97M-V (7%) and CCSD(T) (5%) met our marks. Taking SiF₂, SiCl₂, GeCl₂ or GeBr₂ out of a whole dimer on a perfect (100) terrace needed about twice the energy that their measured desorption temperatures imply (2.1 eV or 93% more, for an assumed prefactor of 10¹⁴ per second), which missed our mark, so a real face probably loses them by another route. RPBE has no dispersion term, so can put a state that dispersion binds, as it does a large adsorbed molecule, far too high. The methods' agreement is therefore also counted without it. A value “on a cluster” is a hybrid's on the slab, corrected to the named method on a cluster that is cut from it, and so isn't independent of that hybrid's."], "members": [{"member": "α-cristobalite SiO₂(101) with 4.9 F per nm²; site 1; (*O)SiF₃", "note": "Its own record lists a doubt.", "r²SCAN+rVV10": 3.03, "CCSD(T) on a cluster": 3.18, "HSE06-D3(BJ)": 3.03, "rev-vdW-DF2": 2.95, "RPBE": 3.19, "ωB97M-V": 3.01}, {"member": "β-Si₃N₄(0001) with 6.0 F and 6.0 NH per nm²; site 1; (*N)SiF₃", "note": "Its own record lists a doubt.", "r²SCAN+rVV10": 3.19, "CCSD(T) on a cluster": 3.18, "HSE06-D3(BJ)": 3.13, "rev-vdW-DF2": 2.78, "RPBE": 2.15, "ωB97M-V": 3.27}], "agreement": {"margin": 0.03, "all methods but CCSD(T) on a cluster and RPBE": {"on_each_member's_sign": {"agree": 2, "disagree": 0}, "on_each_pair's_order": {"agree": 0, "disagree": 1}}, "all methods": {"on_each_member's_sign": {"agree": 2, "disagree": 0}, "on_each_pair's_order": {"agree": 0, "disagree": 1}}, "HSE06-D3(BJ) against r²SCAN+rVV10": {"on_each_member's_sign": {"agree": 2, "disagree": 0}, "on_each_pair's_order": {"agree": 1, "disagree": 0}, "mean_difference": -0.03, "mean_absolute_difference_as_percent_of_the_mean_size": 1.0, "mean_absolute_difference_in_changes_between_members_as_percent_of_their_mean_size": 37.5}, "rev-vdW-DF2 against r²SCAN+rVV10": {"on_each_member's_sign": {"agree": 2, "disagree": 0}, "on_each_pair's_order": {"agree": 0, "disagree": 1}, "mean_difference": -0.245, "mean_absolute_difference_as_percent_of_the_mean_size": 7.9, "mean_absolute_difference_in_changes_between_members_as_percent_of_their_mean_size": 206.3}, "ωB97M-V against r²SCAN+rVV10": {"on_each_member's_sign": {"agree": 2, "disagree": 0}, "on_each_pair's_order": {"agree": 1, "disagree": 0}, "mean_difference": 0.03, "mean_absolute_difference_as_percent_of_the_mean_size": 1.6, "mean_absolute_difference_in_changes_between_members_as_percent_of_their_mean_size": 62.5}, "CCSD(T) on a cluster against r²SCAN+rVV10": {"on_each_member's_sign": {"agree": 2, "disagree": 0}, "on_each_pair's_order": {"agree": 0, "disagree": 0, "too_close_to_tell": 1}, "mean_difference": 0.07, "mean_absolute_difference_as_percent_of_the_mean_size": 2.6, "mean_absolute_difference_in_changes_between_members_as_percent_of_their_mean_size": 100.0}, "RPBE against r²SCAN+rVV10": {"on_each_member's_sign": {"agree": 2, "disagree": 0}, "on_each_pair's_order": {"agree": 0, "disagree": 1}, "mean_difference": -0.44, "mean_absolute_difference_as_percent_of_the_mean_size": 19.3, "mean_absolute_difference_in_changes_between_members_as_percent_of_their_mean_size": 750.0}}}, {"quantity": "the reaction energy, in eV", "methods_and_checks": ["Plane-wave PAW DFT on slabs in the DFT code, with no zero-point terms. A learned potential proposed the structures, r²SCAN+rVV10 converged them, and any other method is a single point on those. Against seven measured activation energies of eliminations from silanes, halodisilanes and germanes in the gas, r²SCAN+rVV10 with zero-point terms was off by 0.18 eV on average (8%), and missed our mark on the changes between like reactions (0.28 eV off, or about 100% of their mean size). On those molecules ωB97M-V (7%) and CCSD(T) (5%) met our marks. Taking SiF₂, SiCl₂, GeCl₂ or GeBr₂ out of a whole dimer on a perfect (100) terrace needed about twice the energy that their measured desorption temperatures imply (2.1 eV or 93% more, for an assumed prefactor of 10¹⁴ per second), which missed our mark, so a real face probably loses them by another route. RPBE has no dispersion term, so can put a state that dispersion binds, as it does a large adsorbed molecule, far too high. The methods' agreement is therefore also counted without it. A value “on a cluster” is a hybrid's on the slab, corrected to the named method on a cluster that is cut from it, and so isn't independent of that hybrid's."], "members": [{"member": "α-cristobalite SiO₂(101) with 4.9 F per nm²; site 1; (*O)SiF₃", "note": "Its own record lists a doubt.", "r²SCAN+rVV10": 3.01, "CCSD(T) on a cluster": 2.99, "HSE06-D3(BJ)": 2.9, "rev-vdW-DF2": 2.77, "RPBE": 2.34, "ωB97M-V": 2.94}, {"member": "β-Si₃N₄(0001) with 6.0 F and 6.0 NH per nm²; site 1; (*N)SiF₃", "note": "Its own record lists a doubt.", "r²SCAN+rVV10": 3.19, "CCSD(T) on a cluster": 3.18, "HSE06-D3(BJ)": 3.13, "rev-vdW-DF2": 2.78, "RPBE": 1.84, "ωB97M-V": 3.27}], "agreement": {"margin": 0.03, "all methods but CCSD(T) on a cluster and RPBE": {"on_each_member's_sign": {"agree": 2, "disagree": 0}, "on_each_pair's_order": {"agree": 0, "disagree": 0, "too_close_to_tell": 1}}, "all methods": {"on_each_member's_sign": {"agree": 2, "disagree": 0}, "on_each_pair's_order": {"agree": 0, "disagree": 1}}, "HSE06-D3(BJ) against r²SCAN+rVV10": {"on_each_member's_sign": {"agree": 2, "disagree": 0}, "on_each_pair's_order": {"agree": 1, "disagree": 0}, "mean_difference": -0.085, "mean_absolute_difference_as_percent_of_the_mean_size": 2.7, "mean_absolute_difference_in_changes_between_members_as_percent_of_their_mean_size": 27.8}, "rev-vdW-DF2 against r²SCAN+rVV10": {"on_each_member's_sign": {"agree": 2, "disagree": 0}, "on_each_pair's_order": {"agree": 0, "disagree": 0, "too_close_to_tell": 1}, "mean_difference": -0.325, "mean_absolute_difference_as_percent_of_the_mean_size": 10.5, "mean_absolute_difference_in_changes_between_members_as_percent_of_their_mean_size": 94.4}, "ωB97M-V against r²SCAN+rVV10": {"on_each_member's_sign": {"agree": 2, "disagree": 0}, "on_each_pair's_order": {"agree": 1, "disagree": 0}, "mean_difference": 0.005, "mean_absolute_difference_as_percent_of_the_mean_size": 2.4, "mean_absolute_difference_in_changes_between_members_as_percent_of_their_mean_size": 83.3}, "CCSD(T) on a cluster against r²SCAN+rVV10": {"on_each_member's_sign": {"agree": 2, "disagree": 0}, "on_each_pair's_order": {"agree": 1, "disagree": 0}, "mean_difference": -0.015, "mean_absolute_difference_as_percent_of_the_mean_size": 0.5, "mean_absolute_difference_in_changes_between_members_as_percent_of_their_mean_size": 5.6}, "RPBE against r²SCAN+rVV10": {"on_each_member's_sign": {"agree": 2, "disagree": 0}, "on_each_pair's_order": {"agree": 0, "disagree": 1}, "mean_difference": -1.01, "mean_absolute_difference_as_percent_of_the_mean_size": 32.6, "mean_absolute_difference_in_changes_between_members_as_percent_of_their_mean_size": 377.8}}}]}